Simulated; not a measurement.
{"formula": "CsB3O5", "space_group": "P2_12_12_1", "property": "the gap, split-off energies, and Rashba and valley splittings of an insulator", "method": {"name": "a study of the band edges with spin–orbit coupling, starting from the crystal as relaxed in r²SCAN", "program": "dft", "settings": {"functional": "r2SCAN"}, "run_in": "r²SCAN with spin–orbit coupling", "as_run": ["The DFT code calculated the crystal again in r²SCAN with spin–orbit coupling, self-consistently and with no atom moved."], "in_general": "The DFT code finds the band edges self-consistently with spin–orbit coupling, on the ground state's structure. A Rashba or other linear coefficient is half the slope at which the spins' branches part, from where time reversal joins them. In r²SCAN, split-off energies lie typically 5% under the measurements in Carrier and Wei (arXiv:cond-mat/0403409). One giant Rashba splitting matches Sakano's photoemission (arXiv:1205.3005). The gaps are too narrow. The DFT code gives the levels and spins. Our own scripts take their differences and slopes, and take the crystal field out of a split-off energy by Hopfield's model."}, "notes": ["The DFT code calculated the crystal again in r²SCAN with spin–orbit coupling, self-consistently and with no atom moved."], "values": {"band_gap_with_spin–orbit_coupling_in_r²SCAN_in_eV": 6.13, "split-off_energy_of_the_valence_edge_in_r²SCAN_in_eV": null, "spin_splitting_at_the_valence_edge_in_r²SCAN_in_meV": 8, "linear_coefficient_of_the_valence_edge's_spin_splitting_in_r²SCAN_in_eV_Å": null, "share_of_Rashba's_pattern_in_the_valence_edge's_spins_in_r²SCAN_in_%": null, "share_of_the_valence_edge's_spins_on_one_axis_in_r²SCAN_in_%": null, "overall_share_of_the_valence_edge's_spins_on_one_axis_in_r²SCAN_in_%": null, "split-off_energy_of_the_conduction_edge_in_r²SCAN_in_eV": null, "spin_splitting_at_the_conduction_edge_in_r²SCAN_in_meV": 0, "linear_coefficient_of_the_conduction_edge's_spin_splitting_in_r²SCAN_in_eV_Å": 0.0, "share_of_Rashba's_pattern_in_the_conduction_edge's_spins_in_r²SCAN_in_%": 0, "share_of_the_conduction_edge's_spins_on_one_axis_in_r²SCAN_in_%": null, "overall_share_of_the_conduction_edge's_spins_on_one_axis_in_r²SCAN_in_%": null, "valley_splitting_of_the_valence_edge_in_r²SCAN_in_meV": 0}, "structure": {"cell": {"a": 6.047, "b": 8.48, "c": 9.599}, "sites": [["Cs", "4a", 0.0072, 0.2359, 0.1326], ["B", "4a", 0.0306, 0.9255, 0.8038], ["B", "4a", 0.071, 0.1472, 0.6445], ["B", "4a", 0.2364, 0.6275, 0.033], ["O", "4a", 0.0447, 0.7697, 0.7745], ["O", "4a", 0.0891, 0.5619, 0.944], ["O", "4a", 0.1277, 0.4804, 0.6026], ["O", "4a", 0.1682, 0.03, 0.7387], ["O", "4a", 0.2502, 0.2159, 0.5608]], "relaxed_in": "r²SCAN", "starting_structure": "a measured one from the Crystallography Open Database"}, "notes_on_the_results": {"notes": ["Band gap with the coupling: 6.13 eV, indirect, from a point near k = (0, 0.25, 0) to Γ, against 6.13 eV without it. At the conduction edge's k-point the direct gap is only 23 meV wider. Here k is in the reciprocal axes of the conventional cell.", "Without the coupling, neither edge is a threefold level that lies clear of the other bands, so no split-off energy is given.", "Spins at the valence edge: the band's two branches lie 8.3 meV apart. The edge lies 0.185 Å⁻¹ from Γ, where time reversal makes them meet, and 23 meV higher than the band there. That is more than the splitting, so the edge has been moved by something else, and no linear coefficient describes it.", "Spins at the conduction edge: the band's two branches lie within 1 meV of each other. Near Γ they have no splitting that is linear in k, or one with a coefficient under 0.05 eV Å."]}, "run_times": {"this_calculation": ["r²SCAN+SOC single point with band energies (36 atoms, 24 k-points, with a search for the band edges over many further k-points): 3.4 min on 16 vCPUs (AMD EPYC)."]}}